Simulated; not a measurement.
{"property": "hyperfine couplings of a paramagnetic defect, as ESR and ENDOR would see them", "host": "rock-salt MgO", "formula": "MgO", "defect": "Ga on a site of Mg next to Li on a site of Mg", "symbol": "Ga_Mg–Li_Mg", "charge": 1, "spin_S": "1/2", "method": "Every coupling is calculated by DFT, and not measured, in the plane-wave PAW program VASP 6.6.1 (a patched build), with the tensors as in Szász, Hornos, Marsman and Gali (Phys. Rev. B 88, 075202). Each is under its method's name: the screened hybrid HSE06; DD-PBE0, an unscreened hybrid with a share of 1/ε∞ = 0.333 of exact exchange (with ε∞ from r²SCAN in our DFT code); the meta-GGA r²SCAN; or the GGA PBEsol. With less exact exchange a trapped carrier tends to spread further. The cell has 160 sites, on r²SCAN's lattice from our DFT code, with the Γ point alone, a cutoff of 435 eV and the PAW files Ga_d_GW, Li_sv_GW, Mg_pv and O. The starting structure and the spin came from an earlier search over sites, shapes and spins, in r²SCAN and HSE06 in our DFT code. HSE06 relaxed it at that spin, aiming at forces under 0.05 eV/Å. Each method was then made self-consistent at that one structure and spin, from HSE06's orbitals. The contact term includes VASP's perturbative term for the core's polarisation at O, which VASP finds with a GGA's potential in every method. It leaves out the frozen core's polarisation at Ga and Mg. The calculation is scalar-relativistic, with no spin–orbit coupling, and so has no g shift and no orbital term. It has no vibrations either. Nuclear spins, moments and abundances are from EasySpin's table, after Stone (IAEA INDC(NDS)-0658 and 0650).", "lab_check": "For nuclei other than transition-metal guests' own, the method passed its check against 73 measured couplings of 45 centres: HSE06's median error in a coupling's size was 7%, with 65 within 30%. DD-PBE0's was 7%, r²SCAN's 10% and PBEsol's 19%. HSE06's median error in 16 measured quadrupole couplings' sizes was 8%, and 58 of 71 centres had the point group of their source's model. Signs weren't checked, and many of the measured values were read from abstracts or from others' tables. Another 8 measured centres have no finished calculation.", "known_error": "In tests in HSE06 on a few centres, the largest coupling of the atom with the most spin changed by up to 7% in a cell twice as large (5 centres, in SiC, AlN, Si₃N₄ and HfO₂), by up to 3% with a higher cutoff and finer grids (9 centres), and by under 1% when relaxed further (10). In the first two of those tests, weaker couplings changed by up to 11% and 6%. All of those were at the Γ point. For five more centres in smaller cells of InGaZnO₄, In₂O₃ and ZnO, three of them at a mean-value point, the higher cutoff and finer grids changed none by over 4%. In narrower gaps the spin reaches further, and the errors are larger: for Se⁺ in Si, in PBEsol, 512 sites on a mesh changed the nearest Si's coupling by about 20%, and a weaker one by over a factor of two. Each PAW file was tested on a few small radicals or free ions, against all-electron X2C in PySCF in the same functional, with the coupling's operator by our own code. Each isotope below has VASP's error in a for the worst test with s-like spin, and for the worst with pure p or d spin, whose a comes from polarisation alone, where there was such a test. Those errors are percentages of the all-electron HSE06 value, and a positive one lies on the side away from zero. With p or d spin, much of r²SCAN's and PBEsol's difference from HSE06 in a is this error in the core's treatment, so b and the atoms' spins compare the functionals more fairly. The field gradients weren't tested in that way. Quadrupole couplings of B, Zn, Ga, Ge and In may be somewhat off. Searching 61 defects again, with three times the random moves, found a lower state at 7 of their 183 stable charges (4%).", "definitions": "Couplings are for H = S·A·I, with the state's whole spin S, and include the sign of the isotope's magnetic moment. The isotropic part a is the contact term. The axial part b is half of the dipolar principal value of largest size, so an axial tensor has a + 2b along its axis and a − b across it. At g = 2, 28.0 MHz splits a line by 1 mT. Vzz is the electric field gradient's principal value of largest size, and η is |Vxx − Vyy|/|Vzz|. In the methods other than HSE06, b and Vzz are from the principal values whose axes lie nearest to HSE06's. An atom's spin is the net spin, in electrons, of all the space that is nearer to it than to any other atom, so a vacancy's is shared among its neighbours. The parts by angular momentum are those within its PAW sphere, which misses much of a diffuse orbital and can take in some of a neighbour's. Places are in Å from the defect's middle. They and the axes are in the Cartesian frame of the primitive cell below. A small v is a vacancy.", "notes": ["DD-PBE0 gathers the spin more tightly, and has a force of 0.3 eV/Å at this structure. In a host that screens so weakly HSE06 can still spread a hole too far.", "The quadrupole coupling of Li may be somewhat too large. "], "structure_in_HSE06": {"in_words": "One Ga lies on a 6-fold site of Mg, with 6 O at 1.99 to 2.06 Å. One Li lies on a 6-fold site of Mg, with 6 O at 1.96 to 2.31 Å. Those two atoms are 2.98 Å apart.", "atoms_as_element_x_y_z_spin": ["Ga -1.05 -1.05 -0.10 0.00", "Li 1.05 1.05 0.10 0.00", "O 1.02 1.02 2.05 0.00", "O 0.94 -1.12 -0.11 0.02", "O -1.12 0.94 -0.11 0.02", "O -1.08 -1.08 1.93 0.00", "O -1.07 -1.07 -2.13 0.00", "O -3.11 -1.08 -0.10 0.00", "O -1.09 -3.11 -0.10 0.00", "O 3.14 1.01 -0.12 0.05", "O 1.01 3.14 -0.12 0.05", "O 1.02 1.02 -2.21 0.68", "Mg 3.10 1.02 1.99 0.00", "Mg 1.02 3.10 1.99 0.00", "Mg 1.03 -1.06 2.00 0.00", "Mg -1.06 1.04 2.00 0.00", "Mg 3.10 3.10 -0.10 0.00"]}, "spin_on_all_atoms_by_element": {"HSE06": {"Ga": 0.0, "Li": 0.0, "Mg": -0.03, "O": 1.03}, "DD-PBE0": {"Ga": 0.0, "Li": 0.0, "Mg": -0.02, "O": 1.02}, "r²SCAN": {"Ga": 0.0, "Li": 0.0, "Mg": -0.03, "O": 1.03}, "PBEsol": {"Ga": 0.0, "Li": 0.0, "Mg": -0.02, "O": 1.02}}, "isotopes": {"⁷Li": {"I": "3/2", "γ/2π_MHz/T": 16.548, "Q_barn": -0.04, "natural_abundance_percent": 92.41, "tests_on_radicals": {"with s-like spin": {"all_electron_a_in_HSE06_MHz": 385, "VASP's_error_percent": {"HSE06": -5, "r²SCAN": -7, "PBEsol": -4}}}}, "⁶⁹Ga": {"I": "3/2", "γ/2π_MHz/T": 10.248, "Q_barn": 0.171, "natural_abundance_percent": 60.108, "tests_on_radicals": {"with s-like spin": {"all_electron_a_in_HSE06_MHz": 1783, "VASP's_error_percent": {"HSE06": -1, "r²SCAN": -3, "PBEsol": 0}}, "with pure p spin": {"all_electron_a_in_HSE06_MHz": -310, "VASP's_error_percent": {"HSE06": 22, "r²SCAN": 31, "PBEsol": 5}}, "VASP's_error_in_b_in_HSE06_percent": -2}}, "¹⁷O": {"I": "5/2", "γ/2π_MHz/T": -5.774, "Q_barn": -0.0256, "natural_abundance_percent": 0.038, "tests_on_radicals": {"with s-like spin": {"all_electron_a_in_HSE06_MHz": -275, "VASP's_error_percent": {"HSE06": 3, "r²SCAN": 15, "PBEsol": 6}}, "with pure p spin": {"all_electron_a_in_HSE06_MHz": -58.8, "VASP's_error_percent": {"HSE06": 5, "r²SCAN": 69, "PBEsol": 19}}, "VASP's_error_in_b_in_HSE06_percent": 2}}, "²⁵Mg": {"I": "5/2", "γ/2π_MHz/T": -2.608, "Q_barn": 0.199, "natural_abundance_percent": 10.0, "tests_on_radicals": {"with s-like spin": {"all_electron_a_in_HSE06_MHz": -177, "VASP's_error_percent": {"HSE06": 0, "r²SCAN": -6, "PBEsol": 0}}, "VASP's_error_in_b_in_HSE06_percent": 1}}}, "about_the_shells": "No symmetry was imposed on the runs. The approximate point group has those of the crystal's operations that keep the nearby atoms within 0.07 Å (0.2 Å in a flexible network, if its bonds match), and the main spins and their couplings within 15%, in HSE06 or on a mesh if one was run. Spins and tensors are averaged over it, since the supercell and its k-point often have less symmetry than the defect. Where they split like nuclei by more than that, the group found is too low. A shell is the nuclei of one element that lie about as far from the defect's middle and whose principal values match within about 5% of the largest, by symmetry or by chance. Its values are their mean, and its place, neighbours and axis are those of one of them. Only the defect's own atoms, those with the most spin and the most strongly coupled are given, and none that lies nearly as close to the defect's image in the next cell. The values are for one frozen structure, whose spin can be gathered on fewer atoms than ESR finds. A real centre that hops or tunnels between like distortions shows their average, and one on another of the host's sites may differ.", "approximate_point_group": "Cs", "shells": [{"nucleus": "⁷Li", "count": 1, "role": "the defect's own", "place_Å": "1.05 1.05 0.10", "from_the_nearest_atom_with_the_most_spin_Å": 2.31, "neighbours": "6 O at 1.96 to 2.31 Å", "spin_on_each_atom": {"HSE06": -0.001, "DD-PBE0": 0.001, "r²SCAN": 0.0, "PBEsol": 0.001}, "spin_in_its_sphere_in_HSE06": {"s": -0.001, "p": -0.001}, "isotropic_a_MHz": {"HSE06": -5.54, "DD-PBE0": -5.37, "PBEsol": -2.07}, "axial_b_MHz": {"HSE06": 1.93, "DD-PBE0": 2.32, "r²SCAN": 1.14, "PBEsol": 0.88}, "principal_values_in_HSE06_MHz": [-7.47, -7.45, -1.69], "axis_of_b_in_HSE06": "0.01 0.01 1.00", "quadrupole_coupling_eQVzz/h_MHz": {"HSE06": -0.06, "DD-PBE0": -0.08, "r²SCAN": -0.03, "PBEsol": -0.02}}, {"nucleus": "⁶⁹Ga", "count": 1, "role": "the defect's own", "place_Å": "-1.05 -1.05 -0.10", "from_the_nearest_atom_with_the_most_spin_Å": 3.61, "neighbours": "6 O at 1.99 to 2.06 Å", "spin_on_each_atom": {"HSE06": -0.001, "DD-PBE0": -0.001, "r²SCAN": -0.001, "PBEsol": -0.001}, "isotropic_a_MHz": {"HSE06": -4.16, "DD-PBE0": -2.98, "r²SCAN": -6.54, "PBEsol": -5.84}, "axial_b_MHz": {"HSE06": 0.34, "DD-PBE0": 0.36, "r²SCAN": 0.24, "PBEsol": 0.18}, "principal_values_in_HSE06_MHz": [-4.56, -4.44, -3.49], "axis_of_b_in_HSE06": "0.62 0.62 -0.47", "quadrupole_coupling_eQVzz/h_MHz": {"HSE06": -2.94, "DD-PBE0": -2.97, "r²SCAN": -3.03, "PBEsol": -3.08}, "η_in_HSE06": 0.72}, {"nucleus": "¹⁷O", "count": 1, "role": "the one with the most spin in HSE06", "place_Å": "1.02 1.02 -2.21", "neighbours": "5 Mg at 2.14 to 2.22 Å and 1 Li at 2.31 Å", "spin_on_each_atom": {"HSE06": 0.679, "DD-PBE0": 0.776, "r²SCAN": 0.445, "PBEsol": 0.341}, "spin_in_its_sphere_in_HSE06": {"s": 0.01, "p": 0.551}, "isotropic_a_MHz": {"HSE06": -38.0, "DD-PBE0": -44.1, "r²SCAN": -52.6, "PBEsol": -14.3}, "core's_part_of_a_in_HSE06_MHz": 86.7, "axial_b_MHz": {"HSE06": -103, "DD-PBE0": -117, "r²SCAN": -67.8, "PBEsol": -50.3}, "principal_values_in_HSE06_MHz": [-244, 65.0, 64.9], "axis_of_b_in_HSE06": "0.08 0.08 0.99", "quadrupole_coupling_eQVzz/h_MHz": {"HSE06": -13.4, "DD-PBE0": -15.3, "r²SCAN": -8.46, "PBEsol": -6.13}, "η_in_HSE06": 0.0}, {"nucleus": "¹⁷O", "count": 2, "place_Å": "3.14 1.01 -0.12", "from_the_nearest_atom_with_the_most_spin_Å": 2.98, "neighbours": "5 Mg at 2.06 to 2.10 Å and 1 Li at 2.10 Å", "spin_on_each_atom": {"HSE06": 0.054, "DD-PBE0": 0.039, "r²SCAN": 0.065, "PBEsol": 0.061}, "spin_in_its_sphere_in_HSE06": {"s": 0.001, "p": 0.048}, "isotropic_a_MHz": {"HSE06": -4.55, "DD-PBE0": -4.85, "r²SCAN": -7.4, "PBEsol": -2.24}, "core's_part_of_a_in_HSE06_MHz": 7.6, "axial_b_MHz": {"HSE06": -9.14, "DD-PBE0": -6.92, "r²SCAN": -10.6, "PBEsol": -9.37}, "principal_values_in_HSE06_MHz": [-22.8, 4.61, 4.59], "axis_of_b_in_HSE06": "0.76 0.05 0.65", "quadrupole_coupling_eQVzz/h_MHz": {"HSE06": -1.05, "DD-PBE0": -0.83, "r²SCAN": -1.17, "PBEsol": -1.03}, "η_in_HSE06": 0.25}, {"nucleus": "¹⁷O", "count": 2, "place_Å": "-1.05 1.01 -4.28", "from_the_nearest_atom_with_the_most_spin_Å": 2.92, "neighbours": "6 Mg at 2.08 to 2.15 Å", "spin_on_each_atom": {"HSE06": 0.042, "DD-PBE0": 0.033, "r²SCAN": 0.046, "PBEsol": 0.044}, "spin_in_its_sphere_in_HSE06": {"s": 0.001, "p": 0.037}, "isotropic_a_MHz": {"HSE06": -2.69, "DD-PBE0": -3.26, "r²SCAN": -5.01, "PBEsol": -1.34}, "core's_part_of_a_in_HSE06_MHz": 6.03, "axial_b_MHz": {"HSE06": -7.33, "DD-PBE0": -6.15, "r²SCAN": -7.77, "PBEsol": -7.0}, "principal_values_in_HSE06_MHz": [-17.3, 4.66, 4.62], "axis_of_b_in_HSE06": "0.67 0.04 0.74", "quadrupole_coupling_eQVzz/h_MHz": {"HSE06": -0.97, "DD-PBE0": -0.88, "r²SCAN": -0.88, "PBEsol": -0.76}, "η_in_HSE06": 0.32}, {"nucleus": "¹⁷O", "count": 2, "place_Å": "3.10 1.02 -4.29", "from_the_nearest_atom_with_the_most_spin_Å": 2.94, "neighbours": "6 Mg at 2.07 to 2.13 Å", "spin_on_each_atom": {"HSE06": 0.028, "DD-PBE0": 0.022, "r²SCAN": 0.031, "PBEsol": 0.031}, "spin_in_its_sphere_in_HSE06": {"p": 0.025}, "isotropic_a_MHz": {"HSE06": -1.48, "DD-PBE0": -1.76, "r²SCAN": -3.0, "PBEsol": -0.69}, "core's_part_of_a_in_HSE06_MHz": 4.02, "axial_b_MHz": {"HSE06": -4.99, "DD-PBE0": -4.21, "r²SCAN": -5.35, "PBEsol": -5.0}, "principal_values_in_HSE06_MHz": [-11.5, 3.53, 3.49], "axis_of_b_in_HSE06": "-0.63 0.04 0.78", "quadrupole_coupling_eQVzz/h_MHz": {"HSE06": -0.67, "DD-PBE0": -0.63, "r²SCAN": -0.63, "PBEsol": -0.61}, "η_in_HSE06": 0.47}, {"nucleus": "¹⁷O", "count": 2, "place_Å": "0.94 -1.12 -0.11", "from_the_nearest_atom_with_the_most_spin_Å": 3.0, "neighbours": "1 Ga at 1.99 Å, 4 Mg at 2.08 to 2.18 Å and 1 Li at 2.18 Å", "spin_on_each_atom": {"HSE06": 0.02, "DD-PBE0": 0.016, "r²SCAN": 0.021, "PBEsol": 0.02}, "spin_in_its_sphere_in_HSE06": {"p": 0.018}, "isotropic_a_MHz": {"HSE06": -1.41, "DD-PBE0": -1.76, "r²SCAN": -1.91, "PBEsol": -0.41}, "core's_part_of_a_in_HSE06_MHz": 2.91, "axial_b_MHz": {"HSE06": -3.65, "DD-PBE0": -3.17, "r²SCAN": -3.61, "PBEsol": -3.32}, "principal_values_in_HSE06_MHz": [-8.71, 2.26, 2.22], "axis_of_b_in_HSE06": "0.03 0.74 -0.67", "quadrupole_coupling_eQVzz/h_MHz": {"HSE06": -2.72, "DD-PBE0": -2.71, "r²SCAN": -2.81, "PBEsol": -2.85}, "η_in_HSE06": 0.36}, {"nucleus": "²⁵Mg", "count": 1, "place_Å": "1.03 1.03 -4.43", "from_the_nearest_atom_with_the_most_spin_Å": 2.22, "neighbours": "6 O at 2.00 to 2.22 Å", "spin_on_each_atom": {"HSE06": 0.003, "DD-PBE0": 0.006, "r²SCAN": 0.002, "PBEsol": 0.003}, "spin_in_its_sphere_in_HSE06": {"s": -0.003, "d": 0.002}, "isotropic_a_MHz": {"HSE06": 6.28, "DD-PBE0": 6.24, "r²SCAN": 3.75, "PBEsol": 2.33}, "axial_b_MHz": {"HSE06": -0.63, "DD-PBE0": -0.78, "r²SCAN": -0.42, "PBEsol": -0.35}, "principal_values_in_HSE06_MHz": [6.91, 6.91, 5.03], "axis_of_b_in_HSE06": "0.03 0.03 1.00", "quadrupole_coupling_eQVzz/h_MHz": {"HSE06": 4.91, "DD-PBE0": 6.06, "r²SCAN": 2.66, "PBEsol": 1.64}, "η_in_HSE06": 0.03}], "agreement_between_methods": {"about": "Each is against HSE06. The overlap is 1 − Σ|s − s′|/Σ(|s| + |s′|) over all atoms, and is 1 where their spins are the same. The counts and the mean are over the shells above that have a principal value of 5 MHz or more in HSE06, and the mean is of the changes' sizes, in the principal value whose axis lies nearest to that of HSE06's largest.", "DD-PBE0": {"overlap_of_the_atoms'_spins": 0.9, "shells_with_the_same_sign_of_a": "7 of 7", "same_strongest_shell": true, "mean_change_in_the_largest_principal_value_percent": 9}, "r²SCAN": {"overlap_of_the_atoms'_spins": 0.77, "shells_with_the_same_sign_of_a": "6 of 6", "same_strongest_shell": true, "mean_change_in_the_largest_principal_value_percent": 22}, "PBEsol": {"overlap_of_the_atoms'_spins": 0.67, "shells_with_the_same_sign_of_a": "7 of 7", "same_strongest_shell": true, "mean_change_in_the_largest_principal_value_percent": 31}}, "host_crystal": {"space_group": "Fm-3m", "primitive_cell_Å": ["2.1019 -2.1019 0.0000", "-2.1019 0.0000 -2.1019", "2.1019 2.1019 0.0000"], "supercell_matrix": [[1, 4, 5], [-1, -2, 3], [3, -2, -1]], "nearest_image_Å": 12.6}, "run_times": ["a rough start in PBEsol or PBEsol+U, an HSE06 relaxation, and the couplings in HSE06 and then in the three other methods, in VASP (160 atoms): 5,742 s on 16 vCPUs (AMD EPYC)."]}